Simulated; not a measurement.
{"formula": "Mn2FeAs", "space_group": "F-43m", "property": "magnetic ground state among collinear orders", "method": {"name": "r²SCAN", "program": "dft", "known_error": "On metals of V to Ni other than oxides and halides in our tests, it told rightly whether a magnet has a net moment or is an antiferromagnet in 82 of 96, made strong magnets' net moments 14% too large on average, and gave moments to 13 of 22 that have no magnetic order. Its competing phases and elements may have used any of our builds. Put on one zero, their energies agreed within 0.13 meV per atom in nine of ten, but about one magnetic run in fifty ended in another state."}, "notes": ["The moments are spins alone, and a site's is that within a sphere whose radius is about 0.4 of its atom's shortest bond.", "A label such as Mn1 counts that element's sites, in the structure's order.", "r²SCAN puts the magnetic metals Cr, Fe and Co too low in energy beside many of their compounds, so one that has been made can seem unstable, most of all where that element is among its competing phases.", "Plain r²SCAN's moments in the antiferromagnetic metals that we tested were about right where the measured ones are large, but 1 to 2 μB too high where those are about 2 μB or less. Plain r²SCAN also gives moments, small or large, to many metals that have no magnetic order.", "r²SCAN's large moments on Mn made several metals' volumes over 5% too large in our tests."], "caution": "Some of these results are doubtful; see the notes after them.", "structure": {"cell": {"a": 5.909}, "sites": [["Mn", "4a", 0, 0, 0], ["Mn", "4c", 0.25, 0.25, 0.25], ["Fe", "4b", 0.5, 0.5, 0.5], ["As", "4d", 0.75, 0.75, 0.75]], "relaxed_in": "r²SCAN", "starting_structure": "a calculated one from the Open Quantum Materials Database"}, "values": {"magnetic_order": "antiferromagnetic", "kind_of_order_is_decided_in_this_method": true, "net_moment_μB_per_formula_unit": 0.0, "site_moments_μB": {"Mn1": [3.14, -3.14], "Mn2": [3.22, -3.22], "Fe": [2.34, -2.34]}, "list_of_orders": [{"order": "the ground state's order (spins opposed in 3/4 of the Mn1–Mn2 pairs at 2.54 Å, 1/4 of the Fe–Mn2 pairs at 2.54 Å and half of the Fe–Mn1 pairs at 2.93 Å)", "energy_meV_per_magnetic_atom": -65}, {"order": "spins opposed in all of the Mn1–Mn2 pairs at 2.54 Å, none of the Fe–Mn2 pairs at 2.54 Å and all of the Fe–Mn1 pairs at 2.93 Å", "energy_meV_per_magnetic_atom": 0}, {"order": "spins opposed in half of the Mn1–Mn2 pairs at 2.54 Å, half of the Fe–Mn2 pairs at 2.54 Å and 1/3 of the Fe–Mn1 pairs at 2.93 Å", "energy_meV_per_magnetic_atom": 15.8}, {"order": "Fe opposed to Mn (spins opposed in none of the Mn1–Mn2 pairs at 2.54 Å, all of the Fe–Mn2 pairs at 2.54 Å and all of the Fe–Mn1 pairs at 2.93 Å) (1.1 to 3.0 μB on Mn)", "energy_meV_per_magnetic_atom": 232}]}, "ground_state": {"method": "r²SCAN", "program": "dft", "energy_above_hull_meV_per_atom": 253}, "notes_on_the_results": {"notes": ["By their coarse meshes of k-points, the list's energies can be several meV off.", "Spins are opposed in 1/4 of the Fe–Mn2 pairs at 2.56 Å and in 3/4 of the Mn1–Mn2 pairs at 2.56 Å.", "This is the lowest state found from 15 collinear starts. The list's distances and energies, per Mn or Fe atom, are from rougher runs with fewer k-points, on the structure relaxed from parallel spins. With the two compared states relaxed and with the full k-points, this state lies 75 meV per Mn or Fe atom below the state that parallel spins led to. Some spins of a parallel start turned over by themselves, so there is no relaxed parallel state to compare with. The list leaves out further states, from +84 up.", "In its magnetic order, a distortion strains the crystal by up to 0.8% and shifts atoms by up to 0.05 Å, which is averaged out in the structure that is given."]}}